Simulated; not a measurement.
{"formula": "Ca2CoRu3Ge4", "space_group": "P-4m2", "property": "Mössbauer parameters", "of": {"nucleus": "99Ru"}, "method": {"name": "r²SCAN", "program": "dft", "known_error": "In our tests its isomer shifts missed 11 measured ones by 0.06 mm/s on average, of a range of 1.9."}, "notes": ["The parameters are for atoms at rest. Velocities are for the γ ray of 89.4 keV. The coupling is eQVzz, for the excited level's tabulated quadrupole moment Q of +231 mb (Stone, IAEA, INDC(NDS)-0833, 2021). A site's number counts its element's sites in the structure's order.", "The hyperfine field rests on the calculated magnetic order, leaves out its orbital and dipolar parts, which can be as large, and isn't given as a value. In our tests on two oxides, with parallel spins, it was 0.9 and 2.9 times the measured one.", "The isomer shift is against Ru metal, from the density at the nucleus by a straight line that is fitted to the measured shifts of 11 sites. Four of those are complex ions, which we calculated in salts of our own choice. We haven't compared this nucleus's calculated couplings with measured ones.", "The gradients are those of the magnetic state, whose order, uneven filling of the orbitals or slight distortion can give a site a gradient or an asymmetry that the structure's symmetry forbids.", "The remaining notes are on the crystal's structure and ground state.", "r²SCAN puts the magnetic metals Cr, Fe and Co too low in energy beside many of their compounds, so one that has been made can seem unstable, most of all where that element is among its competing phases."], "caution": "The crystal's structure or ground state is in some doubt; see the notes after the results.", "structure": {"cell": {"a": 4.161, "c": 10.157}, "sites": [["Ca", "2g", 0, 0.5, 0.2486], ["Co", "1a", 0, 0, 0], ["Ru", "1b", 0.5, 0.5, 0], ["Ru", "1c", 0.5, 0.5, 0.5], ["Ru", "1d", 0, 0, 0.5], ["Ge", "2g", 0, 0.5, 0.6214], ["Ge", "2g", 0, 0.5, 0.8839]], "relaxed_in": "r²SCAN", "starting_structure": "a calculated one, made by putting other elements into a structure from the Materials Project or the Crystallography Open Database and relaxing it with the learned potential PET-OMat"}, "values": {"sites": {"Ru1": {"isomer_shift_mm_per_s": -0.39, "quadrupole_coupling_mm_per_s": 0.07, "Vzz_1e21_V_per_m2": 0.97, "asymmetry": 0.34, "Vzz_axis": "along c", "contact_hyperfine_field_T": null}, "Ru2": {"isomer_shift_mm_per_s": -0.45, "quadrupole_coupling_mm_per_s": 0.49, "Vzz_1e21_V_per_m2": 6.39, "asymmetry": 0.0, "Vzz_axis": "along c", "contact_hyperfine_field_T": null}, "Ru3": {"isomer_shift_mm_per_s": -0.45, "quadrupole_coupling_mm_per_s": 0.49, "Vzz_1e21_V_per_m2": 6.35, "asymmetry": 0.01, "Vzz_axis": "along c", "contact_hyperfine_field_T": null}}, "mean_isomer_shift_mm_per_s": -0.43}, "ground_state": {"method": "r²SCAN", "program": "dft", "energy_above_hull_meV_per_atom": 15, "magnetic_order": "antiferromagnetic"}, "notes_on_the_results": {"notes": ["At Ru1 the calculation gives a contact hyperfine field of zero.", "At Ru2 the calculation gives a contact hyperfine field of zero.", "At Ru3 the calculation gives a contact hyperfine field of size 0.5 T.", "By Löwdin's projections, Ru1's d orbitals hold 7.55 electrons, and dxy + dx²−y² − (dxz + dyz)/2 − dz² is −0.21, with z along the axis of Vzz; Ru2's d orbitals hold 7.53 electrons, and dxy + dx²−y² − (dxz + dyz)/2 − dz² is −0.16, with z along the axis of Vzz; Ru3's d orbitals hold 7.53 electrons, and dxy + dx²−y² − (dxz + dyz)/2 − dz² is −0.16, with z along the axis of Vzz. These counts move charge from anions to cations, so they compare only between sites with like neighbours, and to about 0.03 electron. A positive imbalance makes Vzz more positive, but uneven p orbitals, which aren't counted, often outweigh it.", "The remaining notes are on the crystal's structure and ground state.", "Only some starts reach its moments, and DFT often gives such a metal moments that the real one lacks, so this one's may not be real."]}, "run_times": {"this_property": ["r²SCAN single point with electric field gradients, 2 runs (20 atoms, spin-polarised): 82 s (270 k-points) and 2.4 min (540 k-points) on 16 vCPUs (AMD EPYC).", "r²SCAN single point (20 atoms, 288 k-points, spin-polarised): 1.8 min on 16 vCPUs (AMD EPYC).", "Together these used 89 vCPU-minutes."]}}